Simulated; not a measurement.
{"formula": "UI2Br2", "space_group": "C2/c", "property": "orbital make-up of the electronic states", "method": {"name": "r²SCAN+rVV10, with Löwdin's projections of the states", "program": "our DFT code", "known_error": "In our tests on 61 crystals, our DFT code and VASP agreed within 0.05 eV on a centre and 1 point on a share nine times in ten, but another choice of orbitals often changes a share by 10 to 60% of itself, and typically moves a centre by 0.1 eV, or by 0.3 for an early metal's d and 0.7 for a metal's p."}, "notes": ["Our DFT code projects the states on free atoms' orbitals, made orthogonal by Löwdin's method, and our own script averages over energy, so counts and shares are approximate.", "A shell's centre is the mean energy of the middle 80% of its filled states, over all its element's atoms, and its marks are the means around their 10% and 90% points. Its count includes its share of the bonds, so a formally empty shell has one too.", "Energies are from the valence-band top, and states are counted down to −12 eV, or −17 for U 6d, I 5p and Br 4p. A shell may have gaps between its marks, so its centre is a mean and needn't be a level. Weight in a distant band can pull a mark far out, and the centre too.", "In reality the 5f states of U are much changed by spin–orbit coupling and by correlation, which are left out, so their figures are only a rough guide.", "The shares of the highest filled and the lowest empty state are means over any states that are degenerate with them. Those within 0.3 eV can differ, since a flatter band nearby can outweigh that state.", "The rest of the states lies in shells that aren't named, such as most elements' outer s, or in no orbital, as between the atoms. Most metals' empty p shells aren't projected on, so their neighbours' counts and shares take in part of that weight.", "The d shell of U is wide enough to take in part of the neighbours' states, so its weight in the filled states can be too high.", "These states are calculated without spin–orbit coupling, which would split Br 4p and I 5p.", "The remaining notes are on the crystal's structure and ground state.", "A partly filled 5f shell has several states in r²SCAN, and a calculation can end in one that is up to 0.1 eV per atom above the lowest, with another gap and another ranking of the magnetic orders.", "The ground state's moments on uranium are the spins alone, without the orbital moments that spin–orbit coupling brings. The real moments on uranium, and their order, may be quite different, or they may vanish.", "r²SCAN puts the filled 5f levels of uranium too high and the empty ones too low, so the real gap may be much wider than r²SCAN's, as it was by 1.5 to 2 eV in our tests of three dioxides.", "With spin–orbit coupling a gap in r²SCAN+rVV10 is usually too narrow, so it needn't be nearer the real one than the gap without.", "r²SCAN+rVV10 can choose the wrong magnetic order, or give one to a crystal that really has none."], "caution": "The crystal's structure or ground state is in some doubt; see the notes after the results.", "values": {"filled_shells": {"U 6d": {"electrons_per_atom": 2.3, "centre_eV": null, "lower_mark_eV": null, "upper_mark_eV": -1.3}, "U 5f": {"electrons_per_atom": 2.9, "centre_eV": -0.68, "lower_mark_eV": -2.5, "upper_mark_eV": -0.1}, "I 5p": {"electrons_per_atom": 5.1, "centre_eV": -1.5, "lower_mark_eV": -2.6, "upper_mark_eV": -0.7}, "Br 4p": {"electrons_per_atom": 5.2, "centre_eV": -3.23, "lower_mark_eV": -4.1, "upper_mark_eV": -2.0}}, "shares_within_0.3_eV_of_the_valence_band_top_percent": {"U 5f": 83, "I 5p": 11, "Br 4p": 5, "U 6d": 1, "the rest": 1}, "shares_within_0.3_eV_of_the_conduction_band_bottom_percent": {"U 5f": 82, "I 5p": 11, "Br 4p": 4, "U 6d": 2, "the rest": 2}, "shares_of_the_highest_filled_state_percent": {"U 5f": 72, "I 5p": 22, "Br 4p": 6}, "shares_of_the_lowest_empty_state_percent": {"U 5f": 85, "I 5p": 10, "Br 4p": 3, "the rest": 1}, "other_spins_edge_below_the_valence_band_top_eV": 0.42, "other_spins_edge_above_the_conduction_band_bottom_eV": 1.02, "top_and_bottom_have_opposite_spins": false}, "structure": {"cell": {"a": 13.503, "b": 8.225, "c": 7.27, "beta": 90.72}, "sites": [["U", "4e", 0, 0.1437, 0.25], ["I", "8f", 0.134, 0.3823, 0.104], ["Br", "8f", 0.1154, 0.1077, 0.5847]], "relaxed_in": "r²SCAN+rVV10", "starting_structure": "a calculated one, made by putting other elements into a structure from the Materials Project or the Crystallography Open Database and relaxing it with the learned potential PET-OMat"}, "ground_state": {"method": "r²SCAN+rVV10", "program": "our DFT code", "energy_above_hull_meV_per_atom": 30, "magnetic_order": "ferromagnetic", "kind_of_order_is_decided_in_this_method": false}, "notes_on_the_results": {"notes": ["Part of U 6d lies far down, among the s bands, which pull its lower mark down to −13.6 eV, and can pull its centre too, which comes out at −4.10 eV, so neither is given as a value.", "The remaining notes are on the crystal's structure and ground state.", "The crystal's relaxation moved far from the starting structure.", "The magnetic order is undecided, since an order that lay near or below parallel spins in rougher runs has no final run on this structure."]}, "run_times": {"this_property": ["Our DFT code, r²SCAN+rVV10 single point with density of states (20 atoms, 36 k-points, 288-point k-mesh for the density of states, spin-polarised): 25 min on 16 vCPUs (AMD EPYC)."]}}